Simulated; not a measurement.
{"formula": "Ge3Si13", "space_group": "P1", "property": "surface energy and band edges", "of": {"face": "(1 -2 3)", "terminations": ["Ge2Si6, with GeSi7 at 0.79 Å beneath it as cut", "GeSi7, with Ge2Si6 at 0.79 Å beneath it as cut"]}, "method": {"name": "r²SCAN on a slab, with HSE06 for the band edges that are marked so", "program": "dft", "known_error": "In our tests on ten faces, ionisation energies were on average 0.4 eV off in HSE06 and 0.8 in r²SCAN, and up to 1.1 and 1.7 too low (MgO), and seven faces' affinities 0.3 and 0.4 eV off on average, and up to 0.9 and 1.2; the surface energy is untested."}, "notes": ["The band edges given are the crystal's own.", "The surface stress is rough: in our test on one face of a metal, it went from 0.8 to 1.9 N/m with the mesh and the thickness.", "The cut breaks 5.3 Si–Si (2.35 to 2.37 Å), 1.9 Ge–Si (2.39 to 2.40 Å) and 0.5 Ge–Ge (2.44 Å) bonds per nm², for the two new faces together.", "The slab's two sides differ, so its energy and stress are their means, and any pair of numbers is in the order of the terminations.", "The slab is bare and stoichiometric. A learned potential (PET-OMat) chose its cut and starting positions, from which r²SCAN relaxed it, with its middle held. A reconstruction may have been missed."], "caution": "Some of these results are doubtful; see the notes after them.", "structure": {"cell": {"a": 6.714, "b": 8.667, "c": 12.257, "alpha": 106.43, "beta": 90, "gamma": 104.97}, "sites": [["Ge", "1a", 0, 0, 0], ["Ge", "1a", 0.0032, 0.497, 0.2536], ["Ge", "1a", 0.1283, 0.8701, 0.1274], ["Ge", "1a", 0.1905, 0.0639, 0.3193], ["Ge", "1a", 0.3793, 0.6246, 0.8759], ["Ge", "1a", 0.8143, 0.4341, 0.9385], ["Si", "1a", 0.0653, 0.1853, 0.6891], ["Si", "1a", 0.0655, 0.6875, 0.4431], ["Si", "1a", 0.13, 0.3708, 0.8758], ["Si", "1a", 0.1901, 0.5599, 0.5647], ["Si", "1a", 0.2516, 0.7503, 0.7496], ["Si", "1a", 0.2558, 0.2512, 0.0017], ["Si", "1a", 0.3173, 0.9346, 0.4436], ["Si", "1a", 0.3197, 0.4359, 0.189], ["Si", "1a", 0.3789, 0.1247, 0.6286], ["Si", "1a", 0.4431, 0.3147, 0.3156], ["Si", "1a", 0.4449, 0.8107, 0.0662], ["Si", "1a", 0.5025, 0.9987, 0.7522], ["Si", "1a", 0.5033, 0.4998, 0.5024], ["Si", "1a", 0.5612, 0.1819, 0.9396], ["Si", "1a", 0.566, 0.6866, 0.1912], ["Si", "1a", 0.6273, 0.3732, 0.626], ["Si", "1a", 0.6268, 0.8721, 0.3786], ["Si", "1a", 0.6854, 0.0616, 0.0664], ["Si", "1a", 0.6932, 0.5614, 0.8108], ["Si", "1a", 0.7492, 0.2452, 0.2538], ["Si", "1a", 0.7527, 0.7488, 0.5031], ["Si", "1a", 0.8139, 0.937, 0.6888], ["Si", "1a", 0.8719, 0.123, 0.3798], ["Si", "1a", 0.8734, 0.6217, 0.1282], ["Si", "1a", 0.9395, 0.8102, 0.8105], ["Si", "1a", 0.9394, 0.3113, 0.5655]], "relaxed_in": "r²SCAN", "starting_structure": "a calculated one from the Open Quantum Materials Database", "slab": {"atoms": 192, "thickness_A": 19.0, "surface_cell": {"a": 13.98, "b": 15.5, "gamma": 106.1}}}, "values": {"mean_surface_energy_J_per_m2": 1.57, "ionisation_energy_eV": [5.04, 5.13], "electron_affinity_eV": [4.3, 4.39], "ionisation_energy_hse06_eV": [5.22, 5.34], "electron_affinity_hse06_eV": [4.12, 4.24], "work_function_eV": [4.84, 4.93], "mean_tensile_surface_stress_averaged_over_directions_N_per_m": 0.4, "outer_atoms_move_out_from_slab_middle_A": [{"Si": {"least": -0.54, "greatest": 0.41}, "Ge": {"least": -0.51, "greatest": 0.51}}, {"Ge": 0.47, "Si": {"least": -0.58, "greatest": 0.4}}]}, "ground_state": {"method": "r²SCAN", "program": "dft", "energy_above_hull_meV_per_atom": 5, "magnetic_order": "none"}, "notes_on_the_results": {"notes": ["The slab has no gap, because its faces have states of their own or charge passes between them. Moments or a larger reconstruction could open a gap and lower the energy.", "Broken Ge–Si, Ge–Ge and Si–Si bonds may be left dangling, and a face that rebonds can have a far lower energy and other band edges.", "HSE06 was run on a mesh that is coarse for a slab with no gap, so its band edges are less sure.", "The remaining notes are on the crystal's structure and ground state.", "At its size, the gap in r²SCAN is typically 20 to 40% too narrow, by our tests, and can be under half the real one."]}, "run_times": {"this_property": ["The learned potential PET-OMat, first guess at the structure, which DFT may not use (32 atoms): 10 s on 4 vCPUs (Intel Xeon).", "The learned potential PET-OMat, screening and relaxations of candidate slabs, 5 runs: from 1.8 min (at most 128 atoms, 1 face) to 9.4 min (at most 128 atoms, 17 faces) on 16 vCPUs, summing to 17 min.", "r²SCAN single point, 21 runs: from 31 s (32 atoms, 66 k-points) to 11 min (192 atoms, 20 k-points, cell with vacuum) on 16 vCPUs (AMD EPYC), summing to 87 min.", "r²SCAN relaxation in a fixed cell, 9 runs (cell with vacuum): from 3.0 min (128 atoms, 4 k-points, 8 steps) to 11 min (192 atoms, 9 k-points, 6 steps) on 16 vCPUs (AMD EPYC), summing to 54 min.", "HSE06 single point with band energies (32 atoms, 18 k-points, bands at 5 k-points): 58 s on 32 vCPUs (AMD EPYC).", "r²SCAN single point with band energies, 2 runs (32 atoms, bands at 1 k-point): 15 s (24 k-points) and 23 s (40 k-points) on 16 vCPUs (AMD EPYC).", "HSE06 single point, 3 runs (128 atoms, 4 k-points, cell with vacuum): 96 min to 2.2 h each on 32 vCPUs (Intel Xeon), summing to 5.6 h.", "Together these used 222 vCPU-hours.", "These runs were for 3 cuts of its faces together."]}}